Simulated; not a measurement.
{"property": "core-level binding energies and their shifts (XPS)", "surface": "bare Cu(111)", "species": "AcOH (acetic acid), adsorbed whole. 1 of its O is bonded to 1 Cu of the surface.", "structure_from": "r²SCAN+rVV10 in our DFT code relaxed it, after a search with a learned potential. It's the lowest structure found in which the adsorbate stays whole, and its reactions, which may lead lower, weren't searched for. In that functional it lies at -0.67 eV from the clean slab and the free adsorbate.", "series": ["Core levels after adsorption of the carboxylic acids, RCOOH, on bare Cu(111), changing the group R", "Core levels after adsorption of AcOH on the close-packed faces of bare metals, changing the metal", "Core levels after adsorption of AcOH on bare Cu, changing the face", "Core levels after adsorption of AcOH on the metals, nitrides and oxides that meet in selective deposition, changing the surface"], "slab": "The slab was cut from the bulk crystal, with 4 atomic layers. The lowest 2 are held at the bulk's places. Here its cell has 64 Cu, 2 C, 2 O and 4 H in all, on 0.88 nm², which makes 1.14 of the added species per nm².", "definition": "A binding energy is the energy that takes one electron out of that atom's core shell, with the other electrons relaxed and the nuclei held, as in the main line of an X-ray photoelectron spectrum (XPS). It counts from the Fermi level. For a shift from a gas, the clean face's work function is added. A shift is this line less the other, so that a positive one is a higher binding energy. Its initial-state part is the change in the depth of the shell's Kohn–Sham level without a hole, and its final-state part is the rest, which is negative where the hole is better screened. Satellites, multiplets and vibrations are left out.", "method": "Plane-wave PAW DFT in VASP 6.6.1, in r²SCAN, RPBE and PBEsol, all on that one structure, with a cutoff of 450 eV, real-space projectors, Gaussian smearing of 0.15 eV, a shifted 4×4 mesh, and the Coulomb kernel cut off across the vacuum. The PAW files are Cu, C, O and H. Each energy is the difference of two self-consistent total energies, with and without the hole (ΔSCF). The hole is spherical and has no spin, and the rest of the core is frozen. The runs have no spin. The electron goes to the Fermi level. Our own classical correction, for a charge and its mirror image with the calculated dipole, takes out the repulsion of the hole's periodic images. Charges are Bader's, from critic2, and count the hole's own. They're only a rough guide to a shift, since a hole makes its atom's basin swell, and the border between two atoms of one element moves easily. So a species' gain of Bader electrons overstates what the hole draws from the slab, most of all where its atom is bonded to the surface. A bond here is a distance within about 0.4 Å of the sum of two covalent radii.", "scale": "The calculation gives only differences, so each functional is made to match one measured line of each element, which no shift depends on: O 1s at 539.9 eV in H2O gas (as given by Ozaki et al., 2016); C 1s at 290.84 eV in CH4 gas (as given by Wang and Chong, 2025); Cu 2p3/2 at 932.7 eV from the Fermi level in copper (as given by the X-Ray Data Booklet).", "known_errors": "Our lab check was on faces of metals, clean and with atoms or small molecules. r²SCAN missed 19 measured shifts of the substrate's own top atoms by 0.07 eV on average, or 20% of their mean size (RPBE by 0.06 eV and PBEsol by 0.06 eV), and by 0.1 at most, and had the right sign in 15 of the 15 of 0.2 eV or more. It missed 34 binding energies by 0.20 eV on average, or 0.05% (RPBE by 0.26 eV and PBEsol by 0.27 eV), and by 0.7 at most. In a change of those from one species or surface to another it missed by 0.29 eV, or 23% of the changes' mean size. That met our own marks. On the molecules by which we chose the PAW files, r²SCAN's shifts differed on average from those of all-electron PySCF, whose whole core relaxes, by 0.03 eV for O (2%; 8 molecules; 0.05 eV in the final-state part alone), 0.05 eV for C (1%; 10 molecules; 0.03 eV in the final-state part alone) and 0.09 eV for Cu (16%; 3 molecules; 0.10 eV in the final-state part alone). In tests on Al, Cu or Ru, a line moved by 0.02 eV on average and 0.07 at most with the holes twice as far apart, at the same coverage (6 holes, in PBEsol); by 0.01 eV on average and 0.02 at most with a finer k-mesh (6 holes, in PBEsol); by 0.04 eV on average and 0.14 at most with a cutoff of 600 eV and exact projectors (6 holes, in r²SCAN). At the top of a tall species the holes' distance moved one by 0.11 eV. No thicker slab of a metal was tested. No shift of a surface species from a free molecule was checked against measurements, and such a one also has the error of the face's vacuum level. The lines are for this coverage, and include the field of the species in the other cells. In three PBEsol tests outside metals, a quarter of the coverage moved a line by 0.14 to 0.37 eV, or 14 to 27% of the species' change to the vacuum level. A line also depends on its structure: bonds 0.02 Å shorter moved one molecule's Hf 4f by 0.22 eV.", "substrate": {"about": "Its own lines are of a hole in a supercell of 64 atoms of the bulk crystal, at the slab's calculated lattice. The scales' crystals have lattices of their own, so even a pure metal's line can differ a little from the one that sets its scale.", "binding_energy_eV": {"Cu 2p3/2": {"r²SCAN": 932.8, "RPBE": 932.81, "PBEsol": 932.81}}, "clean_face's_work_function_eV": {"r²SCAN": 4.85, "RPBE": 4.61, "PBEsol": 4.92}, "work_function_with_the_species_in_r²SCAN_eV": 3.79}, "lines": [{"line": "O 1s", "atom": "O1", "which_is": "O in AcOH, bonded to C, and to Cu of the surface", "atoms_like_it_with_itself": 1, "bond_lengths_ang": {"C": [1.23], "surface Cu": [2.07]}, "height_over_the_clean_face's_outermost_heavy_atom_ang": 2.2, "binding_energy_eV": {"r²SCAN": 532.2, "RPBE": 532.08, "PBEsol": 532.16}, "shifts": [{"from": "free AcOH's O bonded to C", "eV": {"r²SCAN": -1.13, "RPBE": -1.41, "PBEsol": -1.17}, "initial-state_part_in_r²SCAN_eV": 1.83, "final-state_part_in_r²SCAN_eV": -2.96}], "in_r²SCAN": {"bader_charge_without_and_with_the_hole_e": [-1.22, -0.75], "species'_gain_of_bader_electrons_with_the_hole": 0.59, "correction_for_the_hole's_images_already_included_eV": -0.02}}, {"line": "C 1s", "atom": "C2", "which_is": "C in AcOH, bonded to 2 O and C", "atoms_like_it_with_itself": 1, "bond_lengths_ang": {"O": [1.23, 1.32], "C": [1.49]}, "height_over_the_clean_face's_outermost_heavy_atom_ang": 3.1, "binding_energy_eV": {"r²SCAN": 287.87, "RPBE": 287.61, "PBEsol": 287.75}, "shifts": [{"from": "free AcOH's C bonded to 2 O and C", "eV": {"r²SCAN": -2.54, "RPBE": -2.74, "PBEsol": -2.5}, "initial-state_part_in_r²SCAN_eV": 1.51, "final-state_part_in_r²SCAN_eV": -4.05}], "in_r²SCAN": {"bader_charge_without_and_with_the_hole_e": [1.59, 0.35], "species'_gain_of_bader_electrons_with_the_hole": 0.93, "correction_for_the_hole's_images_already_included_eV": 0.0}}, {"line": "O 1s", "atom": "O3", "which_is": "O in AcOH, bonded to H and C", "atoms_like_it_with_itself": 1, "bond_lengths_ang": {"H": [0.99], "C": [1.32]}, "height_over_the_clean_face's_outermost_heavy_atom_ang": 3.0, "binding_energy_eV": {"r²SCAN": 533.53, "RPBE": 533.44, "PBEsol": 533.43}, "shifts": [{"from": "free AcOH's O bonded to H and C", "eV": {"r²SCAN": -1.76, "RPBE": -1.96, "PBEsol": -1.79}, "initial-state_part_in_r²SCAN_eV": 1.21, "final-state_part_in_r²SCAN_eV": -2.97}], "in_r²SCAN": {"bader_charge_without_and_with_the_hole_e": [-1.23, -0.8], "species'_gain_of_bader_electrons_with_the_hole": 0.6, "correction_for_the_hole's_images_already_included_eV": -0.05}}, {"line": "C 1s", "atom": "C4", "which_is": "C in AcOH, bonded to 3 H and C", "atoms_like_it_with_itself": 1, "bond_lengths_ang": {"H": [1.09, 1.09, 1.09], "C": [1.49]}, "height_over_the_clean_face's_outermost_heavy_atom_ang": 4.5, "doubt": "With a hole in every cell the work function is under 2 eV, so the species probably draws too many electrons. In one such test, putting the holes twice as far apart cut those by 30%, and the line by 0.11 eV. The hole draws much of an electron from the slab, although it lies over 4 Å above the surface. That state may be weak in a spectrum, whose main line would then lie higher.", "binding_energy_eV": {"r²SCAN": 286.27, "RPBE": 286.19, "PBEsol": 286.11}, "shifts": [{"from": "free AcOH's C bonded to 3 H and C", "eV": {"r²SCAN": -0.46, "RPBE": -0.69, "PBEsol": -0.53}, "initial-state_part_in_r²SCAN_eV": 1.1, "final-state_part_in_r²SCAN_eV": -1.56}], "in_r²SCAN": {"bader_charge_without_and_with_the_hole_e": [-0.03, -1.12], "species'_gain_of_bader_electrons_with_the_hole": 0.57, "correction_for_the_hole's_images_already_included_eV": -0.22}}, {"line": "Cu 2p3/2", "atom": "Cu5", "which_is": "surface Cu bonded to 9 Cu, and to O of the species", "atoms_like_it_with_itself": 1, "bond_lengths_ang": {"Cu": "2.53 to 2.58", "species O": [2.07]}, "height_over_the_clean_face's_outermost_heavy_atom_ang": 0.1, "binding_energy_eV": {"r²SCAN": 932.45, "RPBE": 932.46, "PBEsol": 932.46}, "shifts": [{"from": "the substrate's own line", "eV": {"r²SCAN": -0.35, "RPBE": -0.35, "PBEsol": -0.35}, "initial-state_part_in_r²SCAN_eV": -0.3, "final-state_part_in_r²SCAN_eV": -0.05}], "in_r²SCAN": {"bader_charge_without_and_with_the_hole_e": [0.18, 0.68], "correction_for_the_hole's_images_already_included_eV": 0.0}}], "agreement_of_the_functionals": {"shifts_whose_sign_they_agree_on": 5, "shifts_whose_sign_they_disagree_on": 0, "their_mean_span": "0.19 eV, or 15% of the shifts' mean size"}, "clean_face's_top_atoms'_binding_energies_in_r²SCAN_eV": ["Cu bonded to 9 Cu, 0.0 Å deep: 932.48", "Cu bonded to 12 Cu, 2.0 Å deep: 932.77"], "structure": {"about": "In Å, with z along the outward normal. The atoms with lines are numbered, and the rest of the species and the slab's nearest atoms follow.", "cell_ang": [[10.07, 0.0, 0.0], [-5.035, 8.721, 0.0], [0.0, 0.0, 22.0]], "atoms": ["O1 0.00 0.00 0.00", "C2 -0.70 -0.37 0.94", "O3 -1.82 -1.05 0.82", "C4 -0.35 -0.05 2.36", "Cu5 -0.23 -0.17 -2.05", "H -1.00 0.76 2.69", "H 0.68 0.27 2.42", "H -0.54 -0.91 3.00", "H -2.01 -1.20 -0.15", "Cu -2.76 -0.17 -2.20", "Cu -1.49 -2.36 -2.21", "Cu 1.05 -2.36 -2.20", "Cu -1.49 2.04 -2.20", "Cu -1.45 0.55 -4.19", "Cu 2.32 -0.17 -2.20", "Cu 1.05 2.04 -2.20", "Cu -0.21 -1.60 -4.19", "Cu 1.03 0.55 -4.18", "Cu -4.00 -2.34 -2.17"]}, "run_times": ["the ground state of a slab in VASP, in PBEsol and then RPBE and then r²SCAN (72 atoms): 1,890 s on 16 vCPUs (AMD EPYC).", "a core hole of a slab in VASP, in PBEsol and then RPBE and then r²SCAN, 5 runs (72 atoms): 1,404 to 3,674 s each on 16 vCPUs (AMD EPYC, Intel Xeon)."]}